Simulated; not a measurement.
{"formula": "Rb9Au3O2", "space_group": "P-3m1", "property": "relaxed structure and formation energy", "method": {"name": "r²SCAN", "program": "our DFT code", "known_error": "On alloys and other crystals with few anions or none in our tests, it missed measured formation enthalpies by 0.05 eV per atom and volumes by 1.5% on average. Its competing phases and elements may have used any of our builds. Put on one zero, their energies agreed within 0.13 meV per atom in nine of ten, but about one magnetic run in fifty ended in another state."}, "notes": ["A learned potential took the relaxation's first steps, and DFT finished it. No distortion of lower symmetry was looked for, except any that an order of spins or orbitals brings, so the crystal may be unstable against one.", "The values with spin–orbit coupling rest on a further run, with no atom moved. All the others leave it out. In our tests on six compounds, our DFT code and VASP differed by 0.01 eV per atom on average in the coupling's effect on the formation energy.", "The hull is built from a list of measured and predicted phases of these elements, in the same method. Most of those were relaxed by a learned potential and then loosely by DFT, which in a few left the potential's cell as it was.", "In our tests the cohesive energies of 22 transition metals missed by 0.4 eV per atom on average, and a compound carries its elements' errors in proportion.", "The states at the Fermi level are averaged over about 0.1 eV.", "A label such as Rb1 counts that element's sites, in the structure's order.", "The formation energy is relative to bcc Rb, fcc Au and O₂ molecules.", "Our list of phases has no other structure of this formula, so none was compared."], "structure": {"cell": {"a": 7.874, "c": 9.664}, "sites": [["Rb", "3e", 0.5, 0, 0], ["Rb", "6i", 0.1758, 0.8242, 0.3201], ["Au", "1a", 0, 0, 0], ["Au", "2d", "1/3", "2/3", 0.6521], ["O", "2d", "1/3", "2/3", 0.168]], "relaxed_in": "r²SCAN", "before_relaxation": {"source": "a calculated one from the Alexandria database", "space_group": "P-3m1", "cell": {"a": 8.049, "c": 9.879}, "sites": [["Rb", "3e", 0.5, 0, 0], ["Rb", "6i", 0.1767, 0.8233, 0.3191], ["Au", "1a", 0, 0, 0], ["Au", "2d", "1/3", "2/3", 0.6555], ["O", "2d", "1/3", "2/3", 0.1673]]}}, "values": {"formation_energy_eV_per_atom": -0.582, "energy_above_hull_meV_per_atom": 25, "cohesive_energy_eV_per_atom": 2.2, "band_gap_eV": 0.0, "states_at_fermi_level_per_eV_per_atom": 0.38, "unenhanced_sommerfeld_coefficient_mJ_per_K2_per_mol_of_atoms": 0.89, "density_g_per_cm3": 4.46, "volume_Å3_per_atom": 37.06, "magnetic_order": "none", "formation_energy_with_spin_orbit_eV_per_atom": -0.56, "band_gap_with_spin_orbit_eV": 0.0, "states_at_fermi_level_with_spin_orbit_per_eV_per_atom": 0.44, "dimensions_of_bonding": 3, "is_polar": false, "nearest_neighbours_Å": {"Rb–O": 2.6, "Rb–Au": 3.86}, "neighbours": {"Rb1": "2 O at 2.79 Å (180° apart), 8 Rb (4 at 3.80 and 4 at 3.94 Å) and 4 Au (2 at 3.94 and 2 at 4.06 Å)", "Rb2": "1 O at 2.60 Å, 4 Rb (2 at 3.72 and 2 at 3.80 Å) and 4 Au (1 at 3.86, 1 at 3.91 and 2 at 3.95 Å)", "Au1": "12 Rb (6 at 3.91 and 6 at 3.94 Å) [cuboctahedron]", "Au2": "12 Rb (3 at 3.86, 6 at 3.95 and 3 at 4.06 Å) [cuboctahedron]", "O": "6 Rb (3 at 2.60 and 3 at 2.79 Å) [ORb₆ octahedron]"}, "lowest_mixture_of_other_formulas": [{"formula": "Rb3AuO", "space_group": "Pnma", "share_of_atoms": 0.487, "formation_energy_eV_per_atom": -0.772, "structure_is_by_analogy": true}, {"formula": "Rb5Au4", "space_group": "P2_1/c", "share_of_atoms": 0.263, "formation_energy_eV_per_atom": -0.299, "structure_is_by_analogy": true}, {"formula": "Rb9O2", "space_group": "P2_1/m", "share_of_atoms": 0.25, "formation_energy_eV_per_atom": -0.607, "structure_is_from": "the Materials Project"}], "energy_above_that_mixture_meV_per_atom": 25}, "notes_on_the_results": {"notes": ["The Rb₃AuO in the mixture lies 20 meV per atom below a measured form, which is in space group Pm-3m (COD 1510260).", "The relaxed crystal is itself among the listed phases, one from Alexandria.", "No moments survive from a start with parallel spins."]}, "run_times": {"relaxation_and_ground_state": ["The learned potential PET-MAD, first guess at the structure, which DFT may not use (14 atoms): 13 s on 4 vCPUs (AMD EPYC).", "Our DFT code, r²SCAN single point, 2 runs (14 atoms): 18 s (100 k-points, light settings) and 31 s (18 k-points, spin-polarised) on 4 vCPUs (Intel Xeon).", "Our DFT code, r²SCAN single point (14 atoms, 100 k-points, spin-polarised, light settings): 19 s on 16 vCPUs (Intel Xeon).", "Our DFT code, r²SCAN relaxation, 2 runs (14 atoms): 11 s (100 k-points, 6 steps) and 16 s (240 k-points, 2 steps) on 16 vCPUs.", "Our DFT code, r²SCAN single point with band energies (14 atoms, 100 k-points, bands at 84 k-points): 9 s on 16 vCPUs (AMD EPYC).", "Our DFT code, r²SCAN single point with density of states (14 atoms, 36 k-points, 288-point k-mesh for the density of states): 18 s on 16 vCPUs (Intel Xeon).", "Our DFT code, r²SCAN+SOC single point with density of states (14 atoms, 36 k-points, 288-point k-mesh for the density of states): 18 s on 16 vCPUs (AMD EPYC).", "Together these used 28 vCPU-minutes."]}}